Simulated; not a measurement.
{"formula": "SrSe2", "space_group": "C2/c", "property": "effective masses", "method": {"name": "r²SCAN+rVV10 without spin–orbit coupling or phonons, as the bare bands' conductivity masses, averaged over each edge's carriers at 300 K", "program": "The DFT code and BoltzTraP2 26.3.1"}, "notes": ["A carrier's mass is the harmonic mean over directions.", "The distance to the next band is the least at one k-point, among the states within 0.1 eV of the edge.", "Coordinates of k are in the reciprocal axes of the conventional cell."], "caution": "Some of these results are doubtful; see the notes after them.", "values": {"electron_mass_mₑ": 0.22, "electron_masses_by_direction_mₑ": {"along a": 0.094, "along b": 0.36, "normal to the ab plane": 7.1}, "electron_density_of_states_mass_mₑ": 1.0, "effective_density_of_conduction_states_at_300_K_per_cm3": 2.7e+19, "conduction_bottom_at": "zone-boundary point k = (1, 0, 0)", "distance_to_the_next_conduction_band_eV": 0.18, "hole_mass_mₑ": 1.2, "hole_masses_by_direction_mₑ": {"along a": 0.58, "along b": 1.4, "normal to the ab plane": 5.8}, "hole_density_of_states_mass_mₑ": 3.3, "effective_density_of_valence_states_at_300_K_per_cm3": 1.5e+20, "valence_top_at": "zone-boundary point k = (0.5, 0.5, −0.5)", "distance_to_the_next_valence_band_eV": 0.25}, "structure": {"cell": {"a": 9.568, "b": 4.716, "c": 8.766, "beta": 119.12}, "sites": [["Sr", "4e", 0, 0.1253, 0.25], ["Se", "8f", 0.156, 0.3774, 0.0311]], "relaxed_in": "r²SCAN+rVV10", "starting_structure": "a calculated one from the Alexandria database"}, "ground_state": {"method": "r²SCAN+rVV10", "program": "dft", "energy_above_hull_meV_per_atom": 33, "magnetic_order": "none"}, "notes_on_the_results": {"notes": ["The gap of these bands, 0.84 eV, is well under HSE06's with spin–orbit coupling, 1.41, so a light band's mass is probably too light.", "The remaining notes are on the crystal's structure and ground state.", "Another structure of this formula, one built by analogy in space group I4/mcm, lies 27 meV per atom below the crystal.", "At its size, the gap in r²SCAN+rVV10 is typically 20 to 40% too narrow, by our tests, and can be under half the real one."], "on_the_method": {"known_error": "These bands' gap is far from HSE06's, which our tests don't cover, and a light band's mass can then be off by a factor of two or more."}}, "run_times": {"this_property": ["r²SCAN+rVV10 single point with band energies (6 atoms, 144 k-points, bands at 95 k-points): 13 s on 4 vCPUs (AMD EPYC).", "r²SCAN+rVV10 single point with band energies, 4 runs (6 atoms, 144 k-points): from 7 s (bands at 280 k-points) to 10 s (bands at 320 k-points) on 16 vCPUs (AMD EPYC), summing to 35 s.", "BoltzTraP2, band interpolation and Boltzmann transport (6 atoms, 4 bands, 605 irreducible k-points): 6 s on 4 vCPUs (AMD EPYC).", "Together these used 11 vCPU-minutes."]}}